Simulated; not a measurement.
{"formula": "CaAlSi", "space_group": "P6_3/mmc", "property": "plasma frequency and Fermi velocity", "method": {"name": "r²SCAN", "program": "The DFT code and BoltzTraP2 26.3.1", "known_error": "In our tests on 28 metals, its plasma frequencies missed the measured ones by 13% in the median and were mostly too high, most of all in the magnets Fe and FeSn, at 1.7 and 2.6 times the measured."}, "notes": ["BoltzTraP2 interpolated the bands from 704 irreducible k-points. The sums over the Fermi surface are at 300 K, without spin–orbit coupling. The plasma frequency is Drude's, unscreened. All electrons are taken to have one mean free path λ, which isn't calculated. Correlations that make electrons heavier are left out."], "values": {"plasma_frequency_eV": 3.57, "rms_fermi_velocity_1e5_m_per_s": 5.78, "resistivity_times_mean_free_path_1e-16_ohm_m2": 23.3, "lowest_plasma_frequency_eV": 2.1, "highest_plasma_frequency_eV": 4.11, "resistivity_times_mean_free_path_along_best_axis_1e-16_ohm_m2": 17.9, "resistivity_times_mean_free_path_along_worst_axis_1e-16_ohm_m2": 58.2}, "structure": {"cell": {"a": 4.191, "c": 26.361}, "sites": [["Ca", "2a", 0, 0, 0], ["Ca", "4e", 0, 0, 0.1676], ["Al", "2c", "1/3", "2/3", 0.25], ["Al", "4f", "1/3", "2/3", 0.0899], ["Si", "2d", "1/3", "2/3", 0.75], ["Si", "4f", "1/3", "2/3", 0.5786]], "relaxed_in": "r²SCAN", "starting_structure": "a calculated one from the Materials Project"}, "ground_state": {"method": "r²SCAN", "program": "dft", "energy_above_hull_meV_per_atom": 0, "magnetic_order": "none"}, "notes_on_the_results": {"notes": ["The plasma frequency is 4.11 eV in the ab plane and 2.10 along c, with a root mean square of 3.57.", "The resistivity times λ is 17.9 × 10⁻¹⁶ Ω m² in the ab plane and 58.2 along c, with a harmonic mean of 23.3."]}, "run_times": {"this_property": ["r²SCAN single point with band energies, 9 runs (18 atoms, 200 k-points): from 9 s (bands at 32 k-points) to 31 s (bands at 704 k-points) on 16 vCPUs (AMD EPYC), summing to 2.8 min.", "BoltzTraP2, band interpolation and Boltzmann transport, 5 runs (18 atoms, 8 bands): from 3 s (60 irreducible k-points) to 8 s (704 irreducible k-points) on 4 vCPUs (Intel Xeon), summing to 26 s.", "Together these used 46 vCPU-minutes."]}}